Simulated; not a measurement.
{"formula": "BiNiTe", "space_group": "P3m1", "property": "relaxed structure and formation energy", "method": {"name": "r²SCAN+rVV10", "program": "our DFT code", "known_error": "On layered crystals in our tests, it missed measured formation enthalpies by 0.08 eV per atom and volumes by 1.9% on average. Its competing phases and elements may have used any of our builds. Put on one zero, their energies agreed within 0.13 meV per atom in nine of ten, but about one magnetic run in fifty ended in another state."}, "notes": ["A learned potential took the relaxation's first steps, and DFT finished it. No distortion of lower symmetry was looked for, except any that an order of spins or orbitals brings, so the crystal may be unstable against one.", "The values with spin–orbit coupling rest on a further run, with no atom moved. All the others leave it out. In our tests on six compounds, our DFT code and VASP differed by 0.01 eV per atom on average in the coupling's effect on the formation energy.", "The hull is built from a list of measured and predicted phases of these elements, in the same method. Most of those were relaxed by a learned potential and then loosely by DFT, which in a few left the potential's cell as it was.", "In our tests the cohesive energies of 22 transition metals missed by 0.4 eV per atom on average, and a compound carries its elements' errors in proportion.", "Without spin–orbit coupling, which lowers free atoms of Tl, Pb, Bi and Po, the cohesive energy is too high.", "The states at the Fermi level are averaged over about 0.1 eV."], "structure": {"cell": {"a": 3.913, "c": 5.333}, "sites": [["Bi", "1a", 0, 0, 0], ["Ni", "1b", "1/3", "2/3", 0.264], ["Te", "1c", "2/3", "1/3", 0.4791]], "relaxed_in": "r²SCAN+rVV10", "before_relaxation": {"source": "a calculated one from the Alexandria database", "space_group": "P3m1", "cell": {"a": 3.951, "c": 5.43}, "sites": [["Bi", "1a", 0, 0, 0], ["Ni", "1b", "1/3", "2/3", 0.2648], ["Te", "1c", "2/3", "1/3", 0.4764]]}}, "values": {"formation_energy_eV_per_atom": -0.174, "energy_above_hull_meV_per_atom": null, "cohesive_energy_eV_per_atom": 3.49, "band_gap_eV": 0.0, "states_at_fermi_level_per_eV_per_atom": 0.38, "unenhanced_sommerfeld_coefficient_mJ_per_K2_per_mol_of_atoms": 0.89, "density_g_per_cm3": 9.28, "volume_Å3_per_atom": 23.57, "magnetic_order": "none", "formation_energy_with_spin_orbit_eV_per_atom": -0.157, "band_gap_with_spin_orbit_eV": 0.0, "states_at_fermi_level_with_spin_orbit_per_eV_per_atom": 0.4, "dimensions_of_bonding": 2, "is_polar": true, "nearest_neighbours_Å": {"Ni–Te": 2.53, "Bi–Ni": 2.66}, "neighbours": {"Bi": "3 Ni at 2.66 Å and 6 Te (3 at 3.41 and 3 at 3.58 Å)", "Ni": "3 Te at 2.53 Å and 3 Bi at 2.66 Å", "Te": "3 Ni at 2.53 Å and 6 Bi (3 at 3.41 and 3 at 3.58 Å) [TeNi₃ trigonal pyramid]"}, "shortest_distances_of_other_pairs_Å": {"Bi–Bi": 3.91, "Ni–Ni": 3.91}, "lowest_mixture_of_other_formulas": null, "energy_above_that_mixture_meV_per_atom": null}, "notes_on_the_results": {"notes": ["Through its 6 Te, Bi shares faces with 2 Bi, edges with 6 Bi and 6 Ni, and corners with 12 Bi (Bi–Te–Bi 142°) and 6 Ni. Through its 3 Te, Ni shares edges with 6 Bi, and corners with 6 Bi and 6 Ni (Ni–Te–Ni 101°).", "The strongest bonds, judged by their lengths, form layers, and the shortest contact between those is Bi–Te at 3.58 Å. The longer bonds between the layers would make it count as three-dimensional if all were about 0.1 Å shorter, so calling it layered says little about how firmly the layers hold.", "The formation energy is relative to rhombohedral Bi, ferromagnetic fcc Ni and trigonal Te.", "Another structure of this formula, one from OQMD in space group Pmn2_1, lies 3 meV per atom below the crystal, which counts as a tie, and its volume is about 3% smaller.", "No lower state came from starting with parallel or opposed spins."]}, "run_times": {"relaxation_and_ground_state": ["The learned potential PET-OMat, first guess at the structure, which DFT may not use (3 atoms): 8 s on 4 vCPUs (AMD EPYC).", "Our DFT code, r²SCAN+rVV10 single point, 8 runs: from 6 s (3 atoms, 486 k-points, light settings) to 12 s (3 atoms, 525 k-points, spin-polarised, light settings) on 4 vCPUs (AMD EPYC), summing to 71 s.", "Our DFT code, r²SCAN+rVV10 single point, 2 runs (6 atoms, 288 k-points, spin-polarised, light settings): 9 to 10 s each on 16 vCPUs (AMD EPYC).", "Our DFT code, r²SCAN+rVV10 relaxation (3 atoms, 700 k-points, 7 steps): 20 s on 4 vCPUs (AMD EPYC).", "Our DFT code, r²SCAN+rVV10 relaxation (3 atoms, 3,757 k-points, 6 steps): 18 s on 16 vCPUs (AMD EPYC).", "Our DFT code, r²SCAN+rVV10 single point with band energies (3 atoms, 800 k-points, bands at 377 k-points): 14 s on 4 vCPUs (AMD EPYC).", "Our DFT code, r²SCAN+rVV10 single point with density of states (3 atoms, 2,304 k-points): 27 s on 4 vCPUs (AMD EPYC).", "Our DFT code, r²SCAN+rVV10+SOC single point with density of states (3 atoms, 2,304 k-points): 22 s on 16 vCPUs (AMD EPYC).", "Together these used 25 vCPU-minutes."]}}